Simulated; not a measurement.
{"property": "core-level binding energies and their shifts (XPS)", "surface": "dried amorphous SiO₂, with strained, exposed Si and 1.4 free OH per nm²", "species": "SiMe3(NEt2) ((diethylamino)trimethylsilane), adsorbed whole. Its N is bonded to 1 Si of the surface.", "structure_from": "r²SCAN+rVV10 in our DFT code relaxed it, after a search with a learned potential. It's the lowest structure found in which the adsorbate stays whole, and its reactions, which may lead lower, weren't searched for.", "series": ["Core levels after adsorption of trimethylsilyl compounds, Me3SiX, on dried amorphous SiO₂, with strained, exposed Si and 1.4 free OH per nm², changing the group X", "Core levels after adsorption of SiMe3(NEt2) on amorphous SiO₂, changing how the surface is ended"], "slab": "The slab was cut from a glass that the learned potential PET-MAD-S 1.6 quenched from the melt, and that r²SCAN+rVV10 relaxed to zero stress. Its lower part is held, and the cut bonds there are capped with H or OH. That potential chose which silanols to condense, and annealed the top, and r²SCAN+rVV10 then chose among several forms. Here its cell has 58 O, 30 Si, 27 H, 7 C and N in all, on 1.45 nm², which makes 0.69 of the added species per nm². This is one patch of 1.5 nm² of one glass, whose sites differ from each other and from other patches'. It has strained small rings, and hollows about 5 Å deep. Its two silanols are a vicinal pair, with no hydrogen bond. One top Si is strongly flattened, and may be unusually reactive. The clean face is metastable, as a rearranged form of a slab of 95 atoms lies about 2.4 eV lower in r²SCAN+rVV10.", "definition": "A binding energy is the energy that takes one electron out of that atom's core shell, with the other electrons relaxed and the nuclei held, as in the main line of an X-ray photoelectron spectrum (XPS). It counts from the clean face's vacuum level, with the substrate's own lines held where they are on the clean face, as spectra are aligned in practice. A measured spectrum counts from the sample's Fermi level, and so lies several eV lower, so it's the distances between the lines here, the substrate's included, that compare with one. A shift is this line less the other, so that a positive one is a higher binding energy. Its initial-state part is the change in the depth of the shell's Kohn–Sham level without a hole, and its final-state part is the rest, which is negative where the hole is better screened. Satellites, multiplets and vibrations are left out.", "method": "Plane-wave PAW DFT in VASP 6.6.1, in r²SCAN, HSE06 and PBEsol, all on that one structure, with a cutoff of 450 eV, real-space projectors, Gaussian smearing of 0.05 eV, the Γ point, and the Coulomb kernel cut off across the vacuum. The PAW files are O, Si_GW, H, C and N_GW. Each energy is the difference of two self-consistent total energies, with and without the hole (ΔSCF). The hole is spherical and has no spin, and the rest of the core is frozen. The runs have no spin. The electron leaves the slab. Our own classical correction turns the thin slab, with a hole in every cell, into a thick solid with one hole. It treats the hole as a charge in a layered dielectric (after Komsa and Pasquarello, Phys. Rev. Lett. 110, 095505, 2013), whose permittivity is the slab's own answer to a field in r²SCAN. With a hole the bands' fillings are held, with few or no empty bands, so VASP's warnings of too few bands and of their order are expected. The energy is minimised until a step gains under 3 meV, or for at most 16 steps (twice, if those still gain over 30), in PBEsol from the ground state's orbitals, and then in each other functional from the last one's. That aims at the state which grows out of the ground state, though where the hole pulls an empty level down, electrons can drift into it. Charges are Bader's, from critic2, and count the hole's own. They're only a rough guide to a shift, since a hole makes its atom's basin swell, and the border between two atoms of one element moves easily. So a species' gain of Bader electrons overstates what the hole draws from the slab, most of all where its atom is bonded to the surface. A bond here is a distance within about 0.4 Å of the sum of two covalent radii.", "scale": "The calculation gives only differences, so each functional is made to match one measured line of each element, which no shift depends on: Si 2p3/2 at 107.1 eV in SiH4 gas (our estimate from the 107.3 eV that Ozaki et al., 2016 give for Si 2p, which we take for the doublet's centre); N 1s at 405.52 eV in NH3 gas (as given by Jana and Herbert, 2023); C 1s at 290.84 eV in CH4 gas (as given by Wang and Chong, 2025); O 1s at 539.9 eV in H2O gas (as given by Ozaki et al., 2016).", "known_errors": "Our lab check was on OH, water and small molecules on oxides, half of them on TiO₂. r²SCAN missed 14 measured shifts between two lines of one element in one sample by 0.30 eV on average, or 11% of their mean size (HSE06 by 0.31 eV and PBEsol by 0.29 eV), and by 1.1 at most, and had the right sign in 14 of the 14 of 0.2 eV or more. It missed 4 distances between lines of unlike elements by 0.34 eV on average, or 0.16% (HSE06 by 0.26 eV and PBEsol by 0.53 eV), and by 0.5 at most. That met our own marks. It had no case like this one, with such a species on this sort of substrate, so these values' errors may be larger. On the molecules by which we chose the PAW files, r²SCAN's shifts differed on average from those of all-electron PySCF, whose whole core relaxes, by 0.18 eV for Si (7%; 6 molecules; 0.11 eV in the final-state part alone), 0.04 eV for N (1%; 8 molecules; 0.02 eV in the final-state part alone), 0.05 eV for C (1%; 10 molecules; 0.03 eV in the final-state part alone) and 0.03 eV for O (2%; 8 molecules; 0.05 eV in the final-state part alone). In tests on a few insulators and semiconductors, a line moved by 0.03 eV on average and 0.16 at most with the holes twice as far apart, at the same coverage (21 holes, in PBEsol); by 0.03 eV on average and 0.10 at most with a thicker slab (9 holes, in PBEsol); by 0.01 eV on average and 0.08 at most with a finer k-mesh (15 holes, in PBEsol); by 0.03 eV on average and 0.13 at most with a cutoff of 600 eV and exact projectors (9 holes, in r²SCAN). Between our thin slabs of one compound, the distance of the substrate's own lines from each other varies by up to about 0.4 eV (0.7 in SrTiO₃). No shift of a surface species from a free molecule was checked against measurements, and such a one also has the error of the face's vacuum level. The lines are for this coverage, and include the field of the species in the other cells. In three PBEsol tests outside metals, a quarter of the coverage moved a line by 0.14 to 0.37 eV, or 14 to 27% of the species' change to the vacuum level. A line also depends on its structure: bonds 0.02 Å shorter moved one molecule's Hf 4f by 0.22 eV.", "substrate": {"about": "Its own lines are of a hole on one atom near the clean slab's middle, which is only 5 Å under its outermost atoms, moved by their initial-state shifts to the mean of that element's atoms there.", "binding_energy_eV": {"Si 2p3/2": {"r²SCAN": 108.81, "HSE06": 108.85, "PBEsol": 108.57}, "O 1s": {"r²SCAN": 538.17, "HSE06": 538.16, "PBEsol": 538.18}}, "standard_deviation_of_those_atoms'_levels_in_r²SCAN_eV": {"Si": 0.18, "O": 0.16}, "electronic_permittivity_in_the_slab's_middle_in_r²SCAN": 2.3, "change_of_the_vacuum_level_from_the_clean_face's_in_r²SCAN_eV": -1.24}, "lines": [{"line": "Si 2p3/2", "atom": "Si1", "which_is": "Si in SiMe3(NEt2), bonded to 3 C and N", "atoms_like_it_with_itself": 1, "bond_lengths_ang": {"C": [1.85, 1.86, 1.87], "N": [1.87]}, "height_over_the_clean_face's_outermost_heavy_atom_ang": 1.0, "binding_energy_eV": {"r²SCAN": 107.21, "HSE06": 107.26, "PBEsol": 107.15}, "shifts": [{"from": "the substrate's own line", "eV": {"r²SCAN": -1.6, "HSE06": -1.59, "PBEsol": -1.42}, "initial-state_part_in_r²SCAN_eV": -1.09, "final-state_part_in_r²SCAN_eV": -0.51}, {"from": "free SiMe3(NEt2)'s Si bonded to N and 3 C", "eV": {"r²SCAN": 1.45, "HSE06": 1.48, "PBEsol": 1.39}, "initial-state_part_in_r²SCAN_eV": 2.17, "final-state_part_in_r²SCAN_eV": -0.72}], "in_r²SCAN": {"bader_charge_without_and_with_the_hole_e": [2.81, 1.96], "species'_gain_of_bader_electrons_with_the_hole": 0.09, "correction_for_the_hole's_images_already_included_eV": 2.43}}, {"line": "N 1s", "atom": "N2", "which_is": "N in SiMe3(NEt2), bonded to 2 C and Si, and to Si of the surface", "atoms_like_it_with_itself": 1, "bond_lengths_ang": {"C": [1.52, 1.52], "Si": [1.87], "surface Si": [2.0]}, "height_over_the_clean_face's_outermost_heavy_atom_ang": 0.5, "binding_energy_eV": {"r²SCAN": 405.84, "HSE06": 405.95, "PBEsol": 405.93}, "shifts": [{"from": "free SiMe3(NEt2)'s N bonded to 2 C and Si", "eV": {"r²SCAN": 2.45, "HSE06": 2.51, "PBEsol": 2.38}, "initial-state_part_in_r²SCAN_eV": 3.54, "final-state_part_in_r²SCAN_eV": -1.09}], "in_r²SCAN": {"bader_charge_without_and_with_the_hole_e": [-1.56, -1.35], "species'_gain_of_bader_electrons_with_the_hole": 0.14, "correction_for_the_hole's_images_already_included_eV": 2.39}}, {"line": "C 1s", "atom": "C3", "which_is": "C in SiMe3(NEt2), bonded to 3 H and Si", "atoms_like_it_with_itself": 3, "bond_lengths_ang": {"H": [1.09, 1.09, 1.09], "Si": [1.86]}, "height_over_the_clean_face's_outermost_heavy_atom_ang": 1.5, "binding_energy_eV": {"r²SCAN": 290.57, "HSE06": 290.6, "PBEsol": 290.57}, "shifts": [{"from": "free SiMe3(NEt2)'s C bonded to 3 H and Si", "eV": {"r²SCAN": 0.99, "HSE06": 1.01, "PBEsol": 0.93}, "initial-state_part_in_r²SCAN_eV": 1.68, "final-state_part_in_r²SCAN_eV": -0.69}], "in_r²SCAN": {"bader_charge_without_and_with_the_hole_e": [-0.77, -1.43], "species'_gain_of_bader_electrons_with_the_hole": 0.08, "range_of_the_like_atoms'_initial-state_shifts_from_this_one_eV": [-0.26, 0.04], "correction_for_the_hole's_images_already_included_eV": 2.46}}, {"line": "C 1s", "atom": "C4", "which_is": "C in SiMe3(NEt2), bonded to 2 H, C and N", "atoms_like_it_with_itself": 2, "bond_lengths_ang": {"H": [1.09, 1.09], "C": [1.52], "N": [1.52]}, "height_over_the_clean_face's_outermost_heavy_atom_ang": 0.7, "binding_energy_eV": {"r²SCAN": 291.82, "HSE06": 291.88, "PBEsol": 291.78}, "shifts": [{"from": "free SiMe3(NEt2)'s C bonded to 2 H, N and C", "eV": {"r²SCAN": 0.7, "HSE06": 0.73, "PBEsol": 0.64}, "initial-state_part_in_r²SCAN_eV": 1.56, "final-state_part_in_r²SCAN_eV": -0.86}], "in_r²SCAN": {"bader_charge_without_and_with_the_hole_e": [0.3, -0.79], "species'_gain_of_bader_electrons_with_the_hole": 0.1, "range_of_the_like_atoms'_initial-state_shifts_from_this_one_eV": [0.0, 0.1], "correction_for_the_hole's_images_already_included_eV": 2.39}}, {"line": "C 1s", "atom": "C5", "which_is": "C in SiMe3(NEt2), bonded to 3 H and C", "atoms_like_it_with_itself": 1, "bond_lengths_ang": {"H": [1.09, 1.09, 1.09], "C": [1.52]}, "height_over_the_clean_face's_outermost_heavy_atom_ang": 0.4, "binding_energy_eV": {"r²SCAN": 290.49, "HSE06": 290.5, "PBEsol": 290.44}, "shifts": [{"from": "free SiMe3(NEt2)'s C bonded to 3 H and C", "eV": {"r²SCAN": 0.28, "HSE06": 0.28, "PBEsol": 0.21}, "initial-state_part_in_r²SCAN_eV": 1.02, "final-state_part_in_r²SCAN_eV": -0.74}], "in_r²SCAN": {"bader_charge_without_and_with_the_hole_e": [-0.01, -1.12], "species'_gain_of_bader_electrons_with_the_hole": 0.07, "correction_for_the_hole's_images_already_included_eV": 2.37}}, {"line": "C 1s", "atom": "C6", "which_is": "C in SiMe3(NEt2), bonded to 3 H and C", "atoms_like_it_with_itself": 1, "bond_lengths_ang": {"H": [1.09, 1.09, 1.09], "C": [1.52]}, "height_over_the_clean_face's_outermost_heavy_atom_ang": 2.8, "binding_energy_eV": {"r²SCAN": 291.42, "HSE06": 291.44, "PBEsol": 291.37}, "shifts": [{"from": "free SiMe3(NEt2)'s C bonded to 3 H and C", "eV": {"r²SCAN": 1.17, "HSE06": 1.18, "PBEsol": 1.09}, "initial-state_part_in_r²SCAN_eV": 1.78, "final-state_part_in_r²SCAN_eV": -0.61}], "in_r²SCAN": {"bader_charge_without_and_with_the_hole_e": [-0.03, -1.11], "species'_gain_of_bader_electrons_with_the_hole": 0.09, "correction_for_the_hole's_images_already_included_eV": 2.57}}, {"line": "Si 2p3/2", "atom": "Si7", "which_is": "surface Si bonded to 4 O, and to N of the species", "atoms_like_it_with_itself": 1, "bond_lengths_ang": {"O": [1.72, 1.73, 1.73, 1.73], "species N": [2.0]}, "height_over_the_clean_face's_outermost_heavy_atom_ang": -1.4, "binding_energy_eV": {"r²SCAN": 109.11, "HSE06": 109.2, "PBEsol": 108.84}, "shifts": [{"from": "the substrate's own line", "eV": {"r²SCAN": 0.3, "HSE06": 0.34, "PBEsol": 0.27}, "initial-state_part_in_r²SCAN_eV": 0.77, "final-state_part_in_r²SCAN_eV": -0.47}], "in_r²SCAN": {"bader_charge_without_and_with_the_hole_e": [3.19, 3.18], "correction_for_the_hole's_images_already_included_eV": 2.25}}], "agreement_of_the_functionals": {"shifts_whose_sign_they_agree_on": 8, "shifts_whose_sign_they_disagree_on": 0, "their_mean_span": "0.10 eV, or 9% of the shifts' mean size"}, "clean_face's_top_atoms'_binding_energies_in_r²SCAN_eV": ["Si bonded to 4 O, 1.1 Å deep: 109.34"], "structure": {"about": "In Å, with z along the outward normal. The atoms with lines are numbered, and the rest of the species and the slab's nearest atoms follow.", "cell_ang": [[12.048, 0.0, 0.0], [-0.184, 12.041, 0.0], [0.0, 0.0, 24.0]], "atoms": ["Si1 0.00 0.00 0.00", "N2 -1.45 -1.05 -0.54", "C3 -0.66 1.66 0.52", "C4 -1.03 -2.50 -0.35", "C5 -2.08 -3.55 -0.65", "C6 -2.52 -1.14 1.83", "Si7 -2.00 -0.65 -2.42", "C 0.92 -0.80 1.42", "H 1.46 -1.69 1.09", "H 0.32 -1.07 2.29", "H 1.66 -0.08 1.75", "C 1.24 0.13 -1.37", "H 1.61 -0.85 -1.68", "H 0.87 0.64 -2.26", "H 2.10 0.68 -0.98", "H -1.30 1.60 1.40", "H -1.25 2.13 -0.28", "H 0.18 2.31 0.78", "C -2.65 -0.78 0.36", "H -1.63 -4.53 -0.44", "H -2.96 -3.46 -0.01", "H -2.40 -3.53 -1.68", "H -0.71 -2.60 0.69", "H -0.15 -2.66 -0.97", "H -2.89 0.28 0.26", "H -3.49 -1.33 -0.07", "H -2.31 -2.20 2.00", "H -1.76 -0.55 2.34", "H -3.47 -0.91 2.30", "O -1.07 0.37 -3.44", "O -1.02 -1.96 -2.97", "O -2.70 0.84 -1.87", "O -3.53 -1.44 -2.44", "H 0.63 -8.76 -1.09", "O 0.98 -7.86 -1.08", "O 1.15 -1.25 -4.45", "O 0.87 -5.33 -1.56", "O -1.43 -7.06 -1.78", "O 3.65 -1.51 -3.63", "O 1.10 -3.61 -3.42", "O -3.34 -0.13 -4.95", "O -3.82 -6.27 -1.34", "Si -5.13 -1.05 -2.61", "O 0.41 1.96 -4.97", "O 2.76 0.82 -4.64", "O -3.75 3.16 -1.67", "Si 0.13 -2.44 -4.01", "Si -4.03 1.64 -2.28", "Si -0.95 1.09 -4.86", "O -5.24 0.49 -2.01", "O 3.28 -3.59 -2.01", "Si 2.68 -0.81 -4.73", "Si 0.17 -6.78 -1.99"]}, "run_times": ["the ground state of a slab in VASP, in PBEsol and then r²SCAN and then HSE06, with its answer to a field (123 atoms): 943 s on 16 vCPUs (AMD EPYC).", "a core hole of a slab in VASP, in PBEsol and then r²SCAN and then HSE06, 7 runs (123 atoms): 528 to 765 s each on 16 vCPUs (AMD EPYC, Intel Xeon)."]}